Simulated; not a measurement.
{"formula": "Y2Pd2Si", "space_group": "C2/c", "property": "electric field gradients and quadrupole couplings", "method": {"name": "r²SCAN", "program": "our DFT code", "known_error": "In our tests on 74 crystals, 83 quadrupole couplings of various elements lay typically 10% from the measured ones, and within 25% four times in five, though small ones can be far off."}, "notes": ["The gradients are for atoms at rest. Vzz is the tensor's principal value of largest size. A coupling is the size of eQVzz/h, for the isotope's tabulated quadrupole moment Q (Stone, IAEA, INDC(NDS)-0833, 2021).", "The gradient at Pd is what is left of large parts that cancel. In our repeats of gradients over 0.3 × 10²¹ V/m² that passed our other checks, our DFT code's and VASP's sizes differed by over a quarter at 3 of 36 sites of Pd and 12 of 55 of Pt."], "caution": "Some of these results are doubtful; see the notes after them.", "values": {"sites": {"Y": {"Vzz_1e21_V_per_m2": -4.41, "asymmetry": 0.59}, "Pd": {"Vzz_1e21_V_per_m2": 16.4, "asymmetry": 0.29, "Vzz_axis": "at 83° to its shortest bond (to Si)", "isotope": "105Pd", "quadrupole_coupling_size_MHz": 262, "highest_NQR_line_MHz": 77.3}, "Si": {"Vzz_1e21_V_per_m2": -1.16, "asymmetry": 0.97}}}, "structure": {"cell": {"a": 9.534, "b": 5.906, "c": 7.444, "beta": 108.34}, "sites": [["Y", "8f", 0.1582, 0.1165, 0.1547], ["Pd", "8f", 0.1177, 0.378, 0.4771], ["Si", "4e", 0, 0.6975, 0.25]], "relaxed_in": "r²SCAN", "starting_structure": "a calculated one from the Alexandria database"}, "ground_state": {"method": "r²SCAN", "program": "our DFT code", "energy_above_hull_meV_per_atom": 74, "magnetic_order": "none"}, "notes_on_the_results": {"notes": ["By Löwdin's projections, Pd's d orbitals hold 9.29 electrons, and dxy + dx²−y² − (dxz + dyz)/2 − dz² is −0.04, with z along the axis of Vzz. These counts move charge from anions to cations, so they compare only between sites with like neighbours, and to about 0.03 electron. A positive imbalance makes Vzz more positive, but uneven p orbitals, which aren't counted, often outweigh it.", "At Y and Si, a coarser mesh of k-points may change the gradient by up to a quarter, or by 0.04 × 10²¹ V/m² where it is small.", "Where the asymmetry is near 1, Vzz's sign and axis say little."]}, "run_times": {"this_property": ["Our DFT code, r²SCAN single point with electric field gradients, 2 runs (10 atoms): 33 s (980 k-points) and 38 s (1,920 k-points) on 16 vCPUs (Intel Xeon).", "Our DFT code, r²SCAN single point (10 atoms, 486 k-points): 13 s on 16 vCPUs (AMD EPYC).", "Together these used 22 vCPU-minutes."]}}